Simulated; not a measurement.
{"formula": "ScHfFe2", "space_group": "Fm-3m", "property": "optical response and colour of a metal", "method": {"name": "r²SCAN", "program": "dft", "known_error": "In our tests on 21 metals, its reflectance near 633 nm missed the measured one by 4 percentage points in the median, but by 19 to 28 in copper, TiN and AuAl₂, and in an earlier test by 38 in VN."}, "notes": ["The spectrum is that of independent particles, without local fields or spin–orbit coupling. The free electrons' damping isn't calculated, but taken as 0.1 eV. The transitions between bands are smeared by 0.1 eV, and their lifetimes, which would smooth peaks and dips, are left out.", "A reflectance is a flat surface's at normal incidence, and the colour is that of its mirror reflection in daylight. They and ε are means over polarisations. The film is free-standing and has that mean ε, and the sunlight is AM1.5G. The sphere is far smaller than the wavelength, and a value for a range is a mean over photon energy. The dip is the lowest clear local minimum from 390 to 750 nm, and its place is only rough.", "These are the figures of the magnetic order that is given, and can change much with that order. The plasma energy and colour can be far off if the moments are false. Its magnetic order, with its orbitals, has less symmetry than the structure, and so adds to any difference between polarisations. Domains, or warmth, would average that part out.", "The lowest plasmon is taken as the first energy at which ε₁ rises through zero with an ε₂ under 2, or under 5 if that zero is sharp. The strongest peak of energy loss can lie far higher. Over 8 eV ε₁ often grazes zero, so the plasmon can be many eV wide, and another zero could have counted. Its energy hasn't been tested against measurement.", "The remaining notes are on the crystal's structure and ground state.", "r²SCAN puts the magnetic metals Cr, Fe and Co too low in energy beside many of their compounds, so one that has been made can seem unstable, most of all where that element is among its competing phases.", "r²SCAN can give a metal moments that are too large, or that the real one lacks, and can choose the wrong order."], "caution": "The crystal's structure or ground state is in some doubt; see the notes after the results.", "values": {"unscreened_plasma_energy_of_free_electrons_eV": 3.6, "polarisation_of_plasmon_and_onset": "in the direction in which the crystal conducts best", "lowest_plasmon_eV": 14.79, "interband_onset_eV": null, "reflectance_percent": {"450 nm": 44, "550 nm": 55, "633 nm": 59, "650 nm": 58}, "permittivity_at_633_nm": {"ε1": -1.9, "ε2": 25}, "dip_in_reflectance": {"wavelength_nm": 440, "reflectance_percent": 44}, "interband_ε2": {"0.5 eV": 27, "0.75 eV": 25, "1 eV": 32, "1.25 eV": 35, "1.5 eV": 32, "2 eV": 24, "3 eV": 16, "5 eV": 12}, "plasmonic_quality_−ε1/ε2_at_633_nm": 0.08, "colour_CIELAB": {"L*": 79, "a*": 2, "b*": 11, "C*": 11}, "sunlight_absorbed_by_an_opaque_piece_percent": 43, "daylight_through_a_10_nm_film_percent": 25, "width_of_hyperbolic_range_eV": null, "absorption_of_a_small_sphere_in_water_um2_per_um3": {"400 to 700 nm": 15, "700 to 1350 nm": 4.2}, "mean_interband_ε2_from_800_to_2500_nm": 31}, "structure": {"cell": {"a": 6.343}, "sites": [["Sc", "4a", 0, 0, 0], ["Hf", "4b", 0.5, 0.5, 0.5], ["Fe", "8c", 0.25, 0.25, 0.25]], "relaxed_in": "r²SCAN", "starting_structure": "a calculated one from the Alexandria database"}, "ground_state": {"method": "r²SCAN", "program": "dft", "energy_above_hull_meV_per_atom": 214, "magnetic_order": "antiferromagnetic"}, "notes_on_the_results": {"notes": ["The free electrons' plasma energy is 3.60 eV (4.0 along a, 4.0 along b and 2.7 along c). The plasmon is given for light polarised in the direction in which the crystal conducts best. That polarisation's ε₁ first rises through zero at 0.78 eV, but with an ε₂ of 30 that is too damped to count as a plasmon. The lowest zero that is sharp, or has little loss, is the plasmon at 14.79 eV.", "Up to 8 eV, the mean ε₂ of the transitions between bands has local peaks of 36 at 1.2 eV, 17 at 3.4 eV and 12 at 5.0 eV. For light polarised in the direction in which the crystal conducts best, the ε₂ of the transitions between bands is already over 1 at 0.3 eV, the lowest energy that is looked at, so no onset is given. A clear window, in which it stays under 1 just above the plasmon, is looked for only where the plasmon lies under 5 eV.", "At 633 nm, by axis, ε is −4.9 + 24i along a, −4.9 + 24i along b and 3.9 + 27i along c. Depending on the polarisation, the reflectance runs from 57 to 60%, a contrast of 4 points by the unrounded values.", "Between 0.5 and 5 eV, a small sphere of it in water absorbs with its most prominent peak at 2.48 eV, where its cross-section for each volume is 19 μm² per μm³ and ε is −1.1 + 11i for the polarisation that absorbs most. By 5 eV that cross-section has risen further, to 44. The sphere's plasmon needs ε₁ near −3.5 and a small ε₂.", "From 1.34 eV to 2.09 eV, ε₁ is negative for one polarisation and positive for another, and that is the widest of several such stretches. But to count as hyperbolic it has to be larger in size than ε₂ in both, and no such range is 0.05 eV wide. Within that stretch it comes nearest at 1.93 eV, where ε is −4.1 + 24i along a and 4.8 + 27i along c.", "The order of its spins splits polarisations that the structure makes alike, so its contrast between polarisations and any hyperbolic range may owe something to that order, and aren't given as values.", "The remaining notes are on the crystal's structure and ground state.", "In its magnetic order, a distortion strains the crystal by up to 0.3%, which is averaged out in the structure that is given."]}, "run_times": {"this_property": ["r²SCAN single point with independent-particle optics (8 atoms, 1,728 k-points, 150 bands, k·p interpolation between the k-points, spin-polarised): 97 s on 16 vCPUs (AMD EPYC)."]}}